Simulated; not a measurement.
{"formula": "Sc4Hf3O12", "space_group": "P1", "property": "Bader charges", "method": {"name": "r²SCAN, with Bader's analysis of the density", "program": "our DFT code", "known_error": "In our tests on over 100 crystals, our DFT code's and VASP's mean charges of an element differed by 0.01 e in the median, and by about 0.3 e at most, in perchlorates, where our DFT code's match a calculation with all the electrons."}, "notes": ["A Bader charge is not an oxidation state: in a salt it's usually smaller, and in an alloy it also counts how the atoms share the space.", "Our own script averages the atoms' charges, and gives any maximum of the density on a bond between two like atoms of a non-metal or metalloid to those atoms.", "The values leave out spin–orbit coupling.", "The remaining notes are on the crystal's structure and ground state.", "The gap in r²SCAN is typically 20 to 30% too narrow, by our tests."], "structure": {"cell": {"a": 6.14, "b": 6.152, "c": 18.028, "alpha": 96.67, "beta": 96.77, "gamma": 99.67}, "sites": [["Sc", "1a", 0, 0, 0], ["Sc", "1a", 0.0018, 0.1083, 0.8238], ["Sc", "1a", 0.1225, 0.7715, 0.4054], ["Sc", "1a", 0.1323, 0.6571, 0.5815], ["Sc", "1a", 0.2297, 0.5852, 0.7626], ["Sc", "1a", 0.3291, 0.3241, 0.3336], ["Sc", "1a", 0.3376, 0.441, 0.1579], ["Sc", "1a", 0.3891, 0.2122, 0.5351], ["Sc", "1a", 0.4623, 0.9886, 0.9164], ["Sc", "1a", 0.5628, 0.9155, 0.0957], ["Sc", "1a", 0.6649, 0.6614, 0.667], ["Sc", "1a", 0.7971, 0.3207, 0.2507], ["Hf", "1a", 0.0661, 0.8849, 0.2012], ["Hf", "1a", 0.2222, 0.5137, 0.9713], ["Hf", "1a", 0.4585, 0.1037, 0.7392], ["Hf", "1a", 0.554, 0.8434, 0.305], ["Hf", "1a", 0.6448, 0.7758, 0.4919], ["Hf", "1a", 0.732, 0.5524, 0.8673], ["Hf", "1a", 0.7916, 0.4361, 0.0742], ["Hf", "1a", 0.8862, 0.1858, 0.6375], ["Hf", "1a", 0.9045, 0.2529, 0.4337], ["O", "1a", 0.0208, 0.4405, 0.3461], ["O", "1a", 0.0328, 0.4625, 0.8435], ["O", "1a", 0.0938, 0.3066, 0.5608], ["O", "1a", 0.1019, 0.3283, 0.0626], ["O", "1a", 0.1657, 0.226, 0.7231], ["O", "1a", 0.1786, 0.2215, 0.2216], ["O", "1a", 0.2181, 0.1906, 0.9305], ["O", "1a", 0.2185, 0.1895, 0.4277], ["O", "1a", 0.2297, 0.8899, 0.3092], ["O", "1a", 0.2518, 0.9126, 0.8088], ["O", "1a", 0.2844, 0.8628, 0.0103], ["O", "1a", 0.3, 0.8625, 0.5132], ["O", "1a", 0.3579, 0.7855, 0.6768], ["O", "1a", 0.3674, 0.7947, 0.1776], ["O", "1a", 0.4354, 0.6511, 0.394], ["O", "1a", 0.4489, 0.6395, 0.9033], ["O", "1a", 0.4989, 0.5567, 0.0587], ["O", "1a", 0.5103, 0.5529, 0.5573], ["O", "1a", 0.5524, 0.521, 0.2638], ["O", "1a", 0.5588, 0.5233, 0.761], ["O", "1a", 0.5611, 0.2237, 0.6429], ["O", "1a", 0.5871, 0.2427, 0.1426], ["O", "1a", 0.6184, 0.2082, 0.8484], ["O", "1a", 0.6216, 0.1972, 0.3472], ["O", "1a", 0.692, 0.1171, 0.0106], ["O", "1a", 0.6905, 0.1232, 0.5095], ["O", "1a", 0.7693, 0.9938, 0.7284], ["O", "1a", 0.7843, 0.9716, 0.2388], ["O", "1a", 0.8253, 0.8953, 0.3968], ["O", "1a", 0.8477, 0.8884, 0.8886], ["O", "1a", 0.8815, 0.8603, 0.5947], ["O", "1a", 0.8907, 0.5499, 0.9754], ["O", "1a", 0.8925, 0.8527, 0.0942], ["O", "1a", 0.8962, 0.5763, 0.4765], ["O", "1a", 0.951, 0.5415, 0.1832], ["O", "1a", 0.9546, 0.5329, 0.676]], "relaxed_in": "r²SCAN", "starting_structure": "a calculated one from the Materials Project"}, "values": {"mean_charges_e": {"Sc": 2.12, "Hf": 2.71, "O": -1.38}, "mean_basin_volumes_Å3": {"Sc": 8.5, "Hf": 9.9, "O": 13.0}}, "ground_state": {"method": "r²SCAN", "program": "our DFT code", "energy_above_hull_meV_per_atom": 15, "magnetic_order": "none"}, "run_times": {"this_property": ["Our DFT code, r²SCAN single point with Bader charges (57 atoms, 60 k-points): 2.2 min on 16 vCPUs (AMD EPYC)."]}}